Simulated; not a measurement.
{"formula": "GdCu2ScO4", "space_group": "P-3m1", "property": "effective masses", "method": {"name": "r²SCAN without spin–orbit coupling or phonons, as the bare bands' conductivity masses, averaged over each edge's carriers at 300 K", "program": "The DFT code and BoltzTraP2 26.3.1", "known_error": "We have no test on magnets or on bands as narrow as its holes', whose masses depend strongly on the functional, and whose real carriers often hop as small polarons."}, "notes": ["A carrier's mass is the harmonic mean over directions.", "The distance to the next band is the least at one k-point, among the states within 0.1 eV of the edge.", "Spin–orbit coupling on its heavy atoms can change the masses markedly.", "The moments are held in their order, which a real crystal may have lost at 300 K. Another order, even of nearly the same energy, can halve or double a heavy mass.", "The remaining notes are on the crystal's structure and ground state.", "r²SCAN binds monovalent Cu in oxides too weakly against divalent Cu and the metal, by about 0.1 eV for each Cu atom in our test against measurement. So it makes Cu₂O unstable against CuO and Cu, though the real one is stable.", "The gap in r²SCAN is typically 20 to 30% too narrow, by our tests.", "r²SCAN can choose the wrong magnetic order, or give one to a crystal that really has none."], "values": {"electron_mass_mₑ": 1.4, "electron_masses_by_direction_mₑ": {"in the ab plane": 1.1, "along c": 3.4}, "electron_density_of_states_mass_mₑ": 2.9, "effective_density_of_conduction_states_at_300_K_per_cm3": 1.3e+20, "distance_to_the_next_conduction_band_of_its_spin_eV": 0.02, "hole_mass_mₑ": 3.4, "hole_masses_by_direction_mₑ": {"in the ab plane": 2.4, "along c": 18}, "hole_density_of_states_mass_mₑ": 16, "effective_density_of_valence_states_at_300_K_per_cm3": 1.6e+21, "distance_to_the_next_valence_band_of_its_spin_eV": 0.0}, "structure": {"cell": {"a": 3.42, "c": 11.366}, "sites": [["Gd", "1a", 0, 0, 0], ["Cu", "2d", "1/3", "2/3", 0.2589], ["Sc", "1b", 0, 0, 0.5], ["O", "2d", "1/3", "2/3", 0.0994], ["O", "2d", "1/3", "2/3", 0.418]], "relaxed_in": "r²SCAN", "starting_structure": "a calculated one from the Open Quantum Materials Database"}, "ground_state": {"method": "r²SCAN", "program": "dft", "energy_above_hull_meV_per_atom": 85, "magnetic_order": "antiferromagnetic"}, "notes_on_the_results": {"notes": ["Two bands of one spin meet at the valence top, to within 5 meV.", "The magnetic cell is twice as large as the crystal's primitive cell. That folds the bands, so the next band can be the same one, brought from another wavevector."]}, "run_times": {"this_property": ["r²SCAN single point with band energies, 6 runs (16 atoms, 288 k-points, spin-polarised): from 22 s (bands at 269 k-points) to 56 s (bands at 297 k-points) on 16 vCPUs, summing to 3.6 min.", "BoltzTraP2, band interpolation and Boltzmann transport (16 atoms, 20 bands, 595 irreducible k-points): 9 s on 4 vCPUs (AMD EPYC).", "Together these used 58 vCPU-minutes."]}}